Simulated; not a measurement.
{"formula": "UH2Cl2", "space_group": "R-3m", "property": "magnetic ground state among collinear orders", "method": {"name": "r²SCAN+rVV10", "program": "dft", "known_error": "On compounds of Ce, Yb and the actinides in our tests, it told rightly whether a magnet has a net moment or is an antiferromagnet in 29 of 41, and gave moments to 30 of 43 that have no magnetic order. Its competing phases and elements may have used any of our builds. Put on one zero, their energies agreed within 0.13 meV per atom in nine of ten, but about one magnetic run in fifty ended in another state."}, "notes": ["The moments are spins alone, and a site's is that within a sphere whose radius is about 0.4 of its atom's shortest bond.", "The values with spin–orbit coupling rest on a further run, with no atom moved and the spins started along c. All the others leave it out. A small change in an actinide's spin doesn't show that the coupling matters little.", "A partly filled 5f shell has several states in r²SCAN, and a calculation can end in one that is up to 0.1 eV per atom above the lowest, with another gap and another ranking of the magnetic orders.", "The moments on uranium are the spins alone, without the orbital moment, which opposes the spin and is usually as large or larger. The real moments on uranium, and their order, may be quite different, or they may vanish.", "r²SCAN puts the filled 5f levels of uranium too high and the empty ones too low, so the real gap may be much wider than r²SCAN's, as it was by 1.5 to 2 eV in our tests of three dioxides.", "With spin–orbit coupling a gap in r²SCAN+rVV10 is usually too narrow, so it needn't be nearer the real one than the gap without."], "caution": "Some of these results are doubtful; see the notes after them.", "values": {"magnetic_order": "ferromagnetic", "kind_of_order_is_decided_in_this_method": false, "net_moment_μB_per_formula_unit": 2.0, "magnetisation_T": 0.29, "site_moments_μB": {"U": 1.58}, "with_spin_orbit": {"sizes_of_spin_moments_μB": {"U": 1.49}, "net_spin_moment_μB_per_formula_unit": 1.91}, "without_it_on_the_same_k_points": {"sizes_of_spin_moments_μB": {"U": 1.58}, "net_spin_moment_μB_per_formula_unit": 2.0}, "list_of_orders_from_another_structure_or_filling": [{"order": "spins opposed in none of the U–U pairs at 3.63 Å, none at 3.66 Å and all at 7.27 Å", "energy_meV_per_magnetic_atom": -32}, {"order": "spins opposed in none of the U–U pairs at 3.63 Å, all at 3.66 Å and none at 7.27 Å", "energy_meV_per_magnetic_atom": -13.2}, {"order": "spins opposed in none of the U–U pairs at 3.63 Å, all at 3.66 Å and all at 7.27 Å", "energy_meV_per_magnetic_atom": -13.0}, {"order": "parallel spins", "energy_meV_per_magnetic_atom": 0}, {"order": "spins opposed in all of the U–U pairs at 3.63 Å, half at 3.66 Å and half at 7.27 Å", "energy_meV_per_magnetic_atom": 22}]}, "structure": {"cell": {"a": 3.652, "c": 20.955}, "sites": [["U", "3a", 0, 0, 0], ["H", "6c", 0, 0, 0.3558], ["Cl", "6c", 0, 0, 0.2376]], "relaxed_in": "r²SCAN+rVV10", "starting_structure": "a calculated one from the Alexandria database"}, "ground_state": {"method": "r²SCAN+rVV10", "program": "dft", "energy_above_hull_meV_per_atom": 94}, "notes_on_the_results": {"notes": ["By their coarse meshes of k-points, the list's energies can be several meV off.", "The runs in the list of orders had another structure, spin state or filling of the orbitals than the ground state, so their energies don't measure the coupling of its spins.", "The magnetic order is undecided, since the lowest states are too close to rank with confidence. One of them has opposed spins and no net moment, and the values are for another.", "This is the lowest state found from 16 collinear starts. The list's distances and energies, per U, are from rougher runs with fewer k-points, on one structure close to the final one. With the two compared states relaxed and with the full k-points, the best other state lies within 0.1 meV per U of it.", "Parallel spins gain 142 meV per U on leaving the crystal's symmetry, under which the electrons share a degenerate level's orbitals equally. That comes from filling some of those orbitals rather than others, together with the distortion, and mostly from the filling if the atoms hardly move.", "Spin–orbit coupling, which the search of orders leaves out, splits an f shell's levels by itself, so the real crystal may gain nothing by distorting.", "A distortion to a lower symmetry strains the crystal by up to 1.3% and shifts atoms by up to 0.01 Å, which is averaged out in the structure that is given."]}}